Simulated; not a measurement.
{"material": "amorphous Ge₄₄Se₃₈Te₁₈", "nominal_atomic_percent": {"Ge": 44.0, "Se": 38.0, "Te": 18.0}, "how_its_cells_were_made": "A learned potential (a NEP) cooled 6 melts of about 100 atoms (starting temperature 1200 K) at 0.7 K/ps, under 0.3 GPa, and another, PET-MAD, annealed them. VASP, in r²SCAN+rVV10 without spin, then relaxed each glass's atoms and volume at 0 K. The melts were cooled under a load, which was chosen to bring six trial glasses near their measured densities. So fast a quench leaves more disorder than a real glass has, and the composition may really crystallise or unmix.", "cells": 6, "density": {"method": "The volume that VASP's r²SCAN+rVV10 gave after the learned potential's quench.", "known_error": "It was about 4% under the measured density in 32 chalcogenide glasses and films.", "g_per_cm3": 4.89}, "thermal_conductivity": {"method": "Calculated by the harmonic theory of Allen and Feldman, in r²SCAN+rVV10 without spin, by our plane-wave PAW DFT code. That relaxed each cell's atoms again at its volume, to 0.003 eV/Å, and found its force constants by perturbation theory, at 300 eV and Γ. They were interpolated to 4×4×4 wavevectors, with the long-ranged forces of the Born charges. Those forces are left out in cells 4 and 5, where the filled and empty levels at that k-point, which may be a defect's, lie within 0.5 eV, and the levels there are smeared by 0.05 eV. A mode's diffusivity sums its couplings to the others by the heat flux, and we gave that sum's delta function a Gaussian's standard deviation of 0.37 to 0.38 meV, which is four spacings of the lower half of the modes. The modes have Bose–Einstein statistics, and the structure is frozen at every temperature. Anharmonicity, the long free paths of sound waves, any electrons' heat and a film's interfaces are left out.", "known_error": "It usually reads low, and it failed its check on changes. For about 35 chalcogenide glasses and films at room temperature, it gave a median of about 0.75 of the measured value, and 0.6 to 1.15 for eight in ten. Most bulk selenides read about 0.7, as did Ge₂Sb₂Te₅, the best-measured film, while one laboratory's films and two Te-rich glasses mostly read high. It followed the changes among bulk Ge–Ga–Se glasses, but among like tellurides it did worse than assuming none. Other temperatures are unchecked, and many such glasses soften or crystallise below 600 K.", "numerical_tests": "In tests on about ten chalcogenide cells, another k-point moved the value at 300 K by up to 4%, and the recommended 500 eV by about 1% at most. Leaving out the Born charges' forces lowered it by 2 to 6%. VASP's force constants, with our own sum, gave 7% more in one cell. Twice the atoms moved GeSe₂'s by −1 ± 3%.", "at_300_k_w_per_m_k": 0.169, "its_standard_error_over_the_cells": 0.003, "by_cell_at_300_k_w_per_m_k": {"1": 0.169, "2": 0.169, "3": 0.163, "4": 0.178, "5": 0.174, "6": 0.161}, "thermal_diffusivity_at_300_k_mm2_per_s": 0.123, "by_temperature_w_per_m_k": {"100 K": 0.153, "150 K": 0.162, "200 K": 0.166, "250 K": 0.168, "300 K": 0.169, "400 K": 0.17, "500 K": 0.17, "600 K": 0.171}}, "minimum_thermal_conductivity": {"method": "Cahill and Pohl's formula, for comparison, with the speeds of sound from Voigt's averages of VASP's r²SCAN+rVV10 elastic constants. For those a learned potential proposed how the ions follow a strain.", "known_error": "It reads high. For about 35 chalcogenides, the value at 300 K was a median 1.3 times the measured one, and 1.1 to 2.1 for eight in ten. Such cells' Young's moduli average about 14% under the measured ones, so the speeds are probably a little low.", "longitudinal_and_transverse_speeds_km_per_s": [2.58, 1.42], "at_300_k_w_per_m_k": 0.31, "at_high_temperature_w_per_m_k": 0.32}, "thermodynamics": {"method": "Our harmonic sums over the same r²SCAN+rVV10 modes of our DFT code, at constant volume.", "known_error": "They weren't checked against measurements. They leave out anharmonicity, expansion, the glass transition and the configurational entropy.", "heat_capacity_j_per_g_k": {"100 K": 0.213, "150 K": 0.25, "200 K": 0.267, "250 K": 0.276, "300 K": 0.281, "400 K": 0.286, "500 K": 0.289, "600 K": 0.29}, "vibrational_entropy_at_300_k_j_per_k_and_mole_of_atoms": 41.9, "zero_point_energy_mev_per_atom": 24.8}, "vibrations": {"method": "Our sums over the same harmonic r²SCAN+rVV10 modes and Allen–Feldman diffusivities of our DFT code, with the cells pooled. A participation ratio is 1 where all atoms share a mode's energy equally.", "known_error": "They weren't checked against measurements. In four cells of various glasses, VASP's wavenumbers agreed within about 5 cm⁻¹ (root mean square). So small a cell describes the lowest band poorly, and overstates a localised mode's participation ratio.", "columns": ["per cent of the modes", "their mean diffusivity in mm²/s", "per cent of the conductivity at 300 K", "their mean participation ratio at Γ", "per cent of the infrared intensity at Γ, by the Born charges of cells 1, 2, 3 and 6"], "by_wavenumber_per_cm": {"0 to 20": [1.6, 0.639, 8.6, 0.33, 0.1], "20 to 40": [7.8, 0.323, 21.6, 0.44, 1.3], "40 to 60": [11.4, 0.23, 22.2, 0.47, 2.7], "60 to 80": [12.3, 0.174, 18.0, 0.47, 4.1], "80 to 100": [11.2, 0.128, 12.0, 0.46, 5.4], "100 to 120": [7.3, 0.08, 4.9, 0.35, 6.2], "120 to 140": [5.7, 0.051, 2.4, 0.22, 7.2], "140 to 160": [6.2, 0.044, 2.2, 0.21, 11.0], "160 to 180": [6.3, 0.044, 2.3, 0.21, 10.1], "180 to 200": [6.7, 0.039, 2.1, 0.18, 12.9], "200 to 220": [5.2, 0.028, 1.2, 0.14, 9.0], "220 to 240": [5.3, 0.027, 1.1, 0.13, 8.8], "240 to 260": [4.6, 0.023, 0.8, 0.11, 9.4], "260 to 280": [4.0, 0.017, 0.5, 0.1, 5.5], "280 to 300": [3.6, 0.008, 0.2, 0.06, 4.7], "300 to 320": [0.9, 0.002, 0.0, 0.03, 1.6]}}, "dielectric_response": {"method": "Perturbation theory in r²SCAN+rVV10 by our DFT code, on one shifted k-point, with the ions' part from the harmonic modes at Γ. One soft mode can dominate that part in a cell, so these are medians over cells 1, 2, 3 and 6.", "known_error": "These weren't checked against measurements, and defect levels in a quenched cell's gap can inflate them. In 99 chalcogenide cells the electronic constant was a median 6% above that of a method in VASP, and the static one 9%. In cells 1, 2, 3 and 6, the program warned that the k-points may be too few for this response.", "electronic_dielectric_constant": 11.7, "static_dielectric_constant": 20.0, "mean_born_charges_e": {"Ge": 2.2, "Se": -1.88, "Te": -1.41}}, "run_times": ["r²SCAN+rVV10 relaxation, perturbation theory with a field and Allen–Feldman sums in our DFT code, 4 runs (100 atoms): 1,005 to 1,034 s each on 16 vCPUs (AMD EPYC).", "r²SCAN+rVV10 relaxation, perturbation theory and Allen–Feldman sums in our DFT code, 2 runs (100 atoms): 828 to 1,068 s each on 16 vCPUs (AMD EPYC, Intel Xeon)."]}